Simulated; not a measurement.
{"material": "amorphous Zr₈₀Cu₂₀", "nominal_atomic_percent": {"Cu": 20.0, "Zr": 80.0}, "how_its_cells_were_made": "The learned potential PET-MAD-S 1.6 cooled 6 melts of about 100 atoms (starting temperature 1800 to 2000 K) at 14 to 45 K/ps, with its pressure corrected to DFT's, to 45% of their starting temperature, and then to 300 K in a few ps. VASP, in r²SCAN at one k-point, without spin, then relaxed each glass's atoms and volume at 0 K. So fast a quench leaves more disorder than a real glass has, and the composition may really crystallise or unmix.", "cell": "Number 1 of 6. One cell's values scatter about the glass's.", "atoms_in_the_cell": {"Cu": 20, "Zr": 80}, "structure": {"method": "A learned potential's quench, relaxed in r²SCAN by VASP.", "cubic_cell_side_angstrom": 12.792, "positions_angstrom": {"Cu": [[2.06, 5.28, 0.8], [3.18, 2.91, 1.24], [2.69, 3.77, 10.09], [0.5, 11.01, 9.89], [4.07, 0.38, 1.32], [5.58, 6.89, 11.32], [0.67, 7.27, 0.39], [6.47, 3.1, 3.7], [9.69, 9.36, 10.97], [12.78, 10.49, 4.35], [12.07, 4.61, 6.13], [6.24, 2.49, 11.31], [6.42, 5.09, 1.97], [7.34, 2.84, 7.25], [10.37, 9.83, 6.97], [3.21, 4.91, 7.92], [11.51, 5.35, 3.74], [0.43, 2.28, 6.04], [1.2, 1.76, 10.06], [8.22, 1.51, 2.43]], "Zr": [[7.3, 5.55, 7.51], [1.93, 8.77, 5.01], [10.55, 5.65, 8.28], [4.78, 10.43, 4.6], [3.04, 6.28, 10.36], [1.21, 6.95, 7.7], [6.3, 8.65, 6.17], [10.03, 7.15, 12.42], [0.29, 10.12, 7.26], [11.44, 8.29, 9.1], [5.1, 3.47, 6.06], [10.77, 11.28, 9.25], [8.7, 1.89, 12.44], [12.71, 0.1, 11.71], [0.84, 3.49, 2.83], [12.79, 6.19, 10.88], [10.08, 11.77, 12.27], [10.48, 2.63, 7.29], [10.79, 12.42, 6.04], [8.92, 3.98, 2.37], [9.05, 7.53, 6.25], [9.43, 9.55, 1.26], [12.3, 11.32, 1.71], [6.73, 7.44, 0.87], [1.4, 6.47, 3.13], [5.79, 11.06, 8.37], [9.81, 12.34, 3.09], [1.88, 9.33, 1.91], [2.94, 12.17, 9.3], [8.22, 9.45, 8.6], [4.12, 6.51, 5.97], [7.22, 9.62, 11.61], [11.35, 1.83, 1.22], [11.68, 5.17, 1.1], [11.87, 7.39, 5.6], [10.72, 1.46, 10.0], [3.21, 1.79, 4.14], [12.28, 9.5, 12.16], [1.91, 4.46, 5.52], [10.17, 9.69, 4.32], [5.37, 7.65, 8.74], [7.23, 9.46, 3.27], [8.24, 1.58, 5.15], [3.44, 1.73, 11.45], [4.92, 10.33, 1.32], [0.24, 0.44, 4.18], [8.32, 3.3, 9.62], [0.79, 3.37, 12.22], [4.56, 4.77, 12.62], [1.47, 0.9, 1.36], [9.11, 6.96, 2.92], [2.4, 11.27, 12.38], [11.92, 8.23, 2.44], [10.69, 4.2, 11.22], [4.52, 7.72, 3.09], [2.8, 2.21, 7.73], [5.21, 0.29, 6.21], [8.41, 0.28, 7.9], [7.83, 12.44, 10.43], [3.43, 7.69, 0.19], [11.0, 2.61, 4.25], [7.91, 11.21, 5.71], [8.05, 6.62, 10.17], [0.32, 3.93, 8.74], [0.1, 0.51, 8.06], [5.91, 0.17, 3.34], [7.55, 11.98, 0.94], [3.31, 9.42, 7.58], [6.68, 5.88, 4.5], [2.63, 11.71, 3.34], [1.65, 8.8, 10.37], [4.01, 4.59, 3.15], [5.52, 1.48, 8.9], [5.4, 4.52, 9.56], [2.28, 12.12, 6.26], [7.83, 4.76, 12.41], [4.46, 9.68, 10.87], [5.32, 12.52, 11.82], [5.93, 2.43, 1.16], [9.26, 4.68, 5.43]]}}, "density": {"method": "The volume that VASP's r²SCAN gave after the learned potential's quench.", "known_error": "Against 31 measured amorphous metals it was 3% high on average, and its root-mean-square error in a change was 9%.", "g_per_cm3": 6.8}, "resistivity": {"method": "Calculated by the Kubo–Greenwood formula, in r²SCAN without spin, by our plane-wave PAW DFT code, at 500 eV on a shifted 3×3×3 mesh. The formula's delta function is broadened to a half-width of 0.1 eV at 1/e of its height. The conductivity is averaged over the axes. The structure is VASP's relaxed one, with no thermal motion, so the temperature enters only by the Fermi function. Spin–orbit coupling, localisation beyond the cell, and a real sample's impurities, voids and surfaces are left out.", "known_error": "It narrowly missed our bar on 93 measured amorphous metals with under 40% of Mn, Fe and Co. It was about 10% low on average, and the root-mean-square error of the logarithm was 26% (32% among films), against 53% for one constant. By a split made afterwards, the 71 that are based on transition metals give 21% against 28%, with 83% of clearly different pairs in the right order, where our bar is 85%. All ten that measure over 300 µΩ cm came out at 0.4 to 0.7 of that. Only one of the 93 held nitrogen, and none was a boride or phosphide of an early transition metal.", "at_300_k_microohm_cm": 159.0, "at_other_broadenings_microohm_cm": {"0.05 eV": 158.0, "0.2 eV": 154.0, "0.4 eV": 146.0}, "notes_on_the_results": {"cautions": ["Among the checked alloys that were calculated at 100 to 200 µΩ cm, one constant did as well as this method (22%), so a small difference from another such alloy may not be real."]}}, "density_of_states": {"method": "Our sums over the same levels, in r²SCAN without spin, by our plane-wave PAW DFT code, each broadened by exp(−x²/s²) with s = 0.15 eV, and counting both spins.", "known_error": "It wasn't checked against measurements. A measured Sommerfeld coefficient is larger than the bare one, by the electrons' coupling to vibrations and spins.", "at_the_fermi_level_per_ev_and_atom": 1.0}, "run_times": ["r²SCAN ground state and Kubo–Greenwood sums in our DFT code (100 atoms): 397 s on 16 vCPUs (AMD EPYC)."]}